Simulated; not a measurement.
{"formula": "AmTa2O7", "space_group": "C2/m", "property": "orbital make-up of the electronic states", "method": {"name": "r²SCAN, with Löwdin's projections of the states", "program": "our DFT code", "known_error": "In our tests on 61 crystals, our DFT code and VASP agreed within 0.05 eV on a centre and 1 point on a share nine times in ten, but another choice of orbitals often changes a share by 10 to 60% of itself, and typically moves a centre by 0.1 eV, or by 0.3 for an early metal's d and 0.7 for a metal's p."}, "notes": ["Our DFT code projects the states on free atoms' orbitals, made orthogonal by Löwdin's method, and our own script averages over energy, so counts and shares are approximate.", "A shell's centre is the mean energy of the middle 80% of its filled states, over all its element's atoms, and its marks are the means around their 10% and 90% points. Its count includes its share of the bonds, so a formally empty shell has one too.", "What a shell has below the lowest energy that is counted, as in the 2s bands of N, O and F, is left out, so its count can be short.", "Energies are from the valence-band top, and states are counted down to −12 eV. A shell may have gaps between its marks, so its centre is a mean and needn't be a level. Weight in a distant band can pull a mark far out, and the centre too.", "In reality the 5f states of Am are much changed by spin–orbit coupling and by correlation, which are left out, so their figures are only a rough guide.", "The shares of the highest filled and the lowest empty state are means over any states that are degenerate with them. Those within 0.3 eV can differ, since a flatter band nearby can outweigh that state.", "The rest of the states lies in shells that aren't named, such as most elements' outer s, or in no orbital, as between the atoms. Most metals' empty p shells aren't projected on, so their neighbours' counts and shares take in part of that weight.", "The d shell of Am is wide enough to take in part of the neighbours' states, so its weight in the filled states can be too high.", "These states are calculated without spin–orbit coupling, which would split Ta 5d.", "The remaining notes are on the crystal's structure and ground state.", "Nearly all the compounds of Am from which the hull is built are copies of like elements' compounds, so a missing competing phase is likelier than usual.", "A partly filled 5f shell has several states in r²SCAN, and a calculation can end in one that is up to 0.1 eV per atom above the lowest, with another gap and another ranking of the magnetic orders. In our tests against measurement, r²SCAN bound trivalent americium too weakly, by about 0.8 eV for each Am atom, and tetravalent by 0.4. So it can make americium divalent where it really isn't.", "r²SCAN puts the filled 5f levels of americium too high and the empty ones too low, so the real gap may be much wider than r²SCAN's, as it was by 1.5 to 2 eV in our tests of three dioxides.", "r²SCAN can choose the wrong magnetic order, or give one to a crystal that really has none."], "caution": "The crystal's structure or ground state is in some doubt; see the notes after the results.", "values": {"filled_shells": {"Am 6d": {"electrons_per_atom": 1.2, "centre_eV": -3.85, "lower_mark_eV": -5.5, "upper_mark_eV": -1.8}, "Am 5f": {"electrons_per_atom": 5.9, "centre_eV": -1.33, "lower_mark_eV": -2.9, "upper_mark_eV": -0.3}, "Ta 5d": {"electrons_per_atom": 2.3, "centre_eV": -4.56, "lower_mark_eV": -6.1, "upper_mark_eV": -2.4}, "O 2p": {"electrons_per_atom": 4.8, "centre_eV": -3.08, "lower_mark_eV": -5.6, "upper_mark_eV": -1.2}}, "shares_within_0.3_eV_of_the_valence_band_top_percent": {"Am 5f": 70, "O 2p": 26, "Ta 5d": 1, "Am 6d": 1, "the rest": 2}, "shares_within_0.3_eV_of_the_conduction_band_bottom_percent": {"Am 5f": 75, "O 2p": 20, "Ta 5d": 1, "Am 6d": 1, "the rest": 3}, "shares_of_the_highest_filled_state_percent": {"Am 5f": 53, "O 2p": 43, "the rest": 3}, "shares_of_the_lowest_empty_state_percent": {"Am 5f": 83, "O 2p": 13, "Ta 5d": 1, "Am 6d": 1, "the rest": 3}, "other_spins_edge_below_the_valence_band_top_eV": 0.52, "other_spins_edge_above_the_conduction_band_bottom_eV": 2.17, "top_and_bottom_have_opposite_spins": false}, "structure": {"cell": {"a": 15.692, "b": 3.809, "c": 8.177, "beta": 96.82}, "sites": [["Am", "4i", 0.1935, 0, 0.1711], ["Ta", "4i", 0.3927, 0, 0.524], ["Ta", "4i", 0.4286, 0, 0.1286], ["O", "4i", 0.0918, 0, 0.8911], ["O", "4i", 0.1077, 0, 0.4233], ["O", "4i", 0.3005, 0, 0.6671], ["O", "4i", 0.3035, 0, 0.9888], ["O", "4i", 0.3331, 0, 0.3068], ["O", "4i", 0.4446, 0, 0.8869], ["O", "4i", 0.4851, 0, 0.3599]], "relaxed_in": "r²SCAN", "starting_structure": "a guess, made by putting other elements into another crystal's structure, with its cell estimated from like compounds, by learned potentials and a fit to DFT's volumes"}, "ground_state": {"method": "r²SCAN", "program": "our DFT code", "energy_above_hull_meV_per_atom": 22, "magnetic_order": "ferromagnetic", "kind_of_order_is_decided_in_this_method": false}, "notes_on_the_results": {"notes": ["The remaining notes are on the crystal's structure and ground state.", "The ground state's moments on americium are the spins alone, without the orbital moments that spin–orbit coupling brings. The real moments on americium, and their order, may be quite different, or they may vanish.", "The magnetic order is undecided, since the lowest states are too close to rank with confidence."]}, "run_times": {"this_property": ["Our DFT code, r²SCAN single point with density of states (20 atoms, 256 k-points, 1,575-point k-mesh for the density of states, spin-polarised): 4.2 min on 16 vCPUs (Intel Xeon)."]}}